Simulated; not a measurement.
{"formula": "La2OsO5", "space_group": "I4/m", "property": "magnetic ground state among collinear orders", "method": {"name": "r²SCAN", "program": "dft", "known_error": "On insulators without a U in our tests, it told rightly whether a magnet has a net moment or is an antiferromagnet in 124 of 135, missed measured ordered moments by 0.4 μB on average, and gave an order to 9 of 22 that really have none. Its competing phases and elements may have used any of our builds. Put on one zero, their energies agreed within 0.13 meV per atom in nine of ten, but about one magnetic run in fifty ended in another state."}, "notes": ["The moments are spins alone, and a site's is that within a sphere whose radius is about 0.4 of its atom's shortest bond. That holds only a third to three quarters of a 4d or 5d ion's spin.", "A label such as O2 counts that element's sites, in the structure's order.", "The values with spin–orbit coupling rest on a further run, with no atom moved and the spins started along c. All the others leave it out.", "The magnetic orders were compared without spin–orbit coupling, which is strong on Os, and can change which is lowest."], "caution": "Some of these results are doubtful; see the notes after them.", "values": {"magnetic_order": "antiferromagnetic", "kind_of_order_is_decided_in_this_method": true, "net_moment_μB_per_formula_unit": 0.0, "site_moments_μB": {"Os": [0.53, -0.53], "O2": [0.08, -0.08]}, "with_spin_orbit": {"sizes_of_spin_moments_μB": {"Os": 0.51}}, "without_it_on_the_same_k_points": {"sizes_of_spin_moments_μB": {"Os": 0.53}}, "list_of_orders": [{"order": "the ground state's order (spins opposed in all of the Os–Os pairs at 2.21 Å, all at 3.83 Å and all at 6.39 Å)", "energy_meV_per_magnetic_atom": -85}, {"order": "spins opposed in all of the Os–Os pairs at 2.21 Å, all at 3.83 Å and half at 6.39 Å", "energy_meV_per_magnetic_atom": -85}, {"order": "spins opposed in all of the Os–Os pairs at 2.21 Å, all at 3.83 Å and none at 6.39 Å", "energy_meV_per_magnetic_atom": -85}, {"order": "spins opposed in all of the Os–Os pairs at 2.21 Å, none at 3.83 Å and half at 6.39 Å", "energy_meV_per_magnetic_atom": -84}, {"order": "parallel spins", "energy_meV_per_magnetic_atom": 0}]}, "structure": {"cell": {"a": 8.96, "c": 6.028}, "sites": [["La", "8h", 0.1055, 0.3182, 0], ["Os", "4e", 0, 0, 0.318], ["O", "4d", 0, 0.5, 0.25], ["O", "16i", 0.0942, 0.8137, 0.2413]], "relaxed_in": "r²SCAN", "starting_structure": "a calculated one from the Open Quantum Materials Database"}, "ground_state": {"method": "r²SCAN", "program": "dft", "energy_above_hull_meV_per_atom": 0}, "notes_on_the_results": {"notes": ["By their coarse meshes of k-points, the list's energies can be several meV off.", "Spins are opposed in all of the Os–Os pairs at 2.19 Å. The spins form alternating (101) layers, 1.8 to 3.2 Å apart.", "This is the lowest state found from nine collinear starts. The list's distances and energies, per Os, are from rougher runs with fewer k-points, on the structure relaxed from parallel spins. With the two compared states relaxed and with the full k-points, this state lies 87 meV per Os below parallel spins. The list leaves out further states, from −3.0 up.", "Without a U, the gap in r²SCAN of a compound with moments on an open d shell can be several times too narrow."]}}